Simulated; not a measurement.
{"formula": "OsTe2", "space_group": "Pa-3", "property": "relaxed structure and ground state", "method": {"name": "PBE", "program": "VASP 6.6.1", "in_general": "The crystal is relaxed with density functional theory in VASP, a plane-wave PAW code, using PBE, a GGA functional, with spin. DFT starts from a learned potential's guess (PET-MAD or PET-OMat) where that lies near the starting structure, and from the starting structure too where the guess goes far. A few collinear magnetic orders are tried wherever a moment survives, and the relaxation keeps the starting symmetry unless such an order lowers it. All this is at 0 K, for perfectly ordered crystals, without zero-point energy, spin–orbit coupling, a Hubbard U or long-range dispersion forces. VASP gives the energies, forces and stresses, and our own optimiser moves the atoms and the cell, with the stress corrected for the finite cutoff."}, "values": {"volume_Å3_per_atom": 22.56, "density_g_per_cm3": 10.93, "formation_energy_eV_per_atom": -0.057, "band_gap_eV": 0.0, "magnetic_order": "none"}, "structure": {"cell": {"a": 6.469}, "sites": [["Os", "4a", 0, 0, 0], ["Te", "8c", 0.3721, 0.3721, 0.3721]], "relaxed_in": "PBE", "starting_structure": "a measured one from the Crystallography Open Database", "before_relaxation": {"space_group": "Pa-3", "cell": {"a": 6.397}, "sites": [["Os", "4a", 0, 0, 0], ["Te", "8c", 0.3729, 0.3729, 0.3729]]}}, "measured": ["Measured at an unlisted temperature: a = 6.397 Å (Stingl et al., Zeitschrift für Kristallographie 202, 163, 1992; COD 8104490). The relaxed volume is 3.4% larger. In the measured cell, the relaxed fractional coordinates put every atom within 0.01 Å of its measured place."], "notes_on_the_results": {"notes": ["Relaxed OsTe₂: space group Pa-3, 12 atoms in the primitive cell, 22.56 Å³ per atom, 10.93 g/cm³", "Neighbours: Os has 6 Te at 2.68 Å [OsTe₆ octahedron, angles 85 to 95°]. Te has 3 Os at 2.68 Å and 1 Te at 2.87 Å.", "Formation energy: −0.057 eV per atom, from hcp Os (space group P6_3/mmc) and trigonal Te (space group P3_121).", "Magnetism: no moments. No lower state came from starting with parallel spins.", "Band gap (PBE): none, as the valence and conduction bands overlap, by at least 0.16 eV. The density of states at the Fermi level, averaged over about 0.1 eV, is 0.05 per eV per atom."]}, "run_times": {"this_calculation": ["VASP, PBE single point, 4 runs (12 atoms): from 16 s (5×5×5 k-mesh, light settings) to 59 s (5×5×5 k-mesh, spin-polarised, light settings) on 16 vCPUs (Intel Xeon), summing to 2.5 min.", "The learned potential PET-OMat, finite-difference Hessian to precondition DFT's relaxation (12 atoms): 7 s on 4 vCPUs (Intel Xeon).", "VASP, PBE relaxation (12 atoms, 5×5×5 k-mesh, 2 steps): 2.0 min on 16 vCPUs (AMD EPYC).", "VASP, PBE single point with band energies (12 atoms, 250 k-points, bands at 135 k-points): 2.4 min on 16 vCPUs (AMD EPYC).", "Together these used 1.9 vCPU-hours."]}}